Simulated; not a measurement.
{"material": "AlN with Zn on 12.5% of the cation sites and W on 4.17% of the cation sites, stress-free", "series": ["AlN with 3n Zn on cation sites and n W on cation sites, in a cell of 48 formula units, stress-free: the number n changes"], "method": "Plane-wave PAW DFT in our DFT code, with static nuclei, in a neutral periodic cell of 48 formula units, Al40Zn6W2N48. Structures were searched with the learned potential PET-MAD, which also proposed the steps, and relaxed on r²SCAN+rVV10's forces at the k-point (¼, ¼, ¼). Values in r²SCAN, PBEsol and LDA are each relaxed again in that functional, on its own lattice, and HSE06's are single points on the r²SCAN+rVV10 structures. Energies, gaps and charges are taken on four k-points that include Γ, after a search for lower electronic states, which also tries spin in the main method, and in the others if the gap is narrow. A gap is between the last filled and the first empty level there, a defect's included. The smooth cutoff is centred at 570 eV, or 510 eV in HSE06. The cell's size and c/a are free, and it keeps its hexagonal shape. The cations are in one fixed quasi-random arrangement. Coordinations are Hoppe's effective ones, with their weighted bond lengths. The dopants' and vacancies' sites aren't searched again in the reversed state, so it can differ in energy. Uniform reversal is a climbing elastic band on which the columns of atoms along c are held in step. The atoms are otherwise free. A barrier is its top over the starting state. That top wasn't tested for a second unstable direction, so a lower way may lie beside it. The polarisation is half the charge that a reversal moves along c, by Berry phases. Those phases, and the images' and the reversed state's energies, are at (¼, ¼, ¼). The steepest slope is the field along c at which the band's own path would run downhill throughout. Nothing is relaxed in a field, so it only estimates the intrinsic coercive field. Real films switch by nuclei and moving walls, at lower fields. The free path holds no atoms, and its barrier depends on the cell's size. It was searched with PET-MAD, on which its way between the saddles rests. The other methods have only the saddle that is highest in the main one.", "known_errors": ["The checks against measurements give mean differences, for r²SCAN+rVV10 unless another method is named. Our marks were set beforehand. A value's is in brackets, and changes between compositions or stresses have to be within 50% of their size, with 80% going the right way.", "The polarisation, against the remanent one of AlScN, AlBN, AlYN, AlGdN, GaScN and ZnMgO films: 7% off on 15 values (mark 10%); the changes are 37% off; 6 of 6 go the right way. This met our marks.", "The steepest slope of a uniform reversal's energy against its polarisation, in stress-free cells, against alloy films' coercive fields: 4.0 times as large on 9 values (mark 50%). This missed our marks. In clamped AlScN it's 6 times. Films switch by nuclei and moving walls.", "That slope's relative changes, against those of coercive fields: the changes are 39% off; 12 of 14 go the right way. This met our marks.", "Barriers have no measured values. Other dopants weren't checked, nor the effects of vacancies.", "VASP's r²SCAN+rVV10 differs by 1% on 6 barriers (of 228 meV per formula unit on average).", "In undoped crystals, on 24 barriers (of 409 meV per formula unit on average), the differences from the RPA are 3% for r²SCAN+rVV10, 4% for r²SCAN, 8% for PBEsol, 4% for LDA and 2% for HSE06.", "The free path is searched twice, the second time harder, and the lower sound one is kept. ", "Our DFT code warns that the Berry phases' mesh is coarse, but 2×2×4 k-points changed 7 polarisations by 0.2% at most.", "Another quasi-random arrangement of the dopants changed 12 uniform barriers by 4% on average, and 19 meV per formula unit at most."], "starting_state": {"r²SCAN+rVV10": {"a_A": 3.141, "c_A": 5.013, "c_over_a": 1.596, "mean_u": 0.3828, "least_and_most_buckling_of_a_column_A": [0.49, 0.67], "volume_per_cation_site_A3": 21.42, "by_element": {"Al": {"coordination": 3.9, "bond_A": 1.886, "bader_charge_e": 2.5}, "Zn": {"coordination": 3.9, "bond_A": 2.021, "bader_charge_e": 1.1}, "W": {"coordination": 3.9, "bond_A": 1.871, "bader_charge_e": 2.5}, "N": {"coordination": 3.9, "bond_A": 1.899, "bader_charge_e": -2.32}}}, "gap_eV": {"r²SCAN+rVV10": 1.13, "HSE06": 2.01}}, "uniform_reversal": {"by the layered hexagonal structure": {"motion": "Each buckled layer flattens, and buckles the other way.", "barrier_meV_per_formula_unit": {"r²SCAN+rVV10": 189.5, "r²SCAN": 199.8, "PBEsol": 158.8, "LDA": 157.2, "HSE06": 188.0}, "polarisation_uC_per_cm2": {"r²SCAN+rVV10": 131.3, "r²SCAN": 131.0, "PBEsol": 130.3, "LDA": 132.4}, "steepest_slope_as_a_field_there_and_back_MV_per_cm": {"r²SCAN+rVV10": [24.3, 24.4], "r²SCAN": [25.5, 25.5], "PBEsol": [20.8, 20.8], "LDA": [20.9, 20.9]}, "reversed_state's_energy_meV_per_formula_unit": {"r²SCAN+rVV10": 3.7, "r²SCAN": 3.7, "PBEsol": 3.4, "LDA": 3.5}, "r²SCAN+rVV10": {"anions'_mean_travel_against_the_cations_A": 1.176, "effective_charge_of_an_anion_over_that_travel_e": -2.98, "images": {"charge_switched_uC_per_cm2": [0.0, 8.2, 19.7, 36.5, 60.2, 91.8, 131.9, 171.8, 203.1, 226.2, 242.9, 254.2, 262.5], "energy_meV_per_formula_unit": [0.0, 14.8, 51.3, 102.4, 153.2, 184.5, 189.6, 185.1, 154.9, 105.9, 55.1, 18.7, 3.7], "largest_force_left_eV_per_A": 0.07}}, "top": {"r²SCAN+rVV10": {"a_A": 3.313, "c_A": 4.241, "c_over_a": 1.28, "mean_u": 0.5005, "least_and_most_buckling_of_a_column_A": [-0.01, 0.01], "volume_per_cation_site_A3": 20.15, "by_element": {"Al": {"coordination": 4.4, "bond_A": 1.94, "bader_charge_e": 2.52}, "Zn": {"coordination": 4.5, "bond_A": 2.06, "bader_charge_e": 1.15}, "W": {"coordination": 4.4, "bond_A": 1.924, "bader_charge_e": 2.54}, "N": {"coordination": 4.4, "bond_A": 1.951, "bader_charge_e": -2.35}}}, "gap_eV": {"r²SCAN+rVV10": 0.41, "HSE06": 1.24}}}}, "lowest_free_path_found": {"search": "PET-MAD relaxed 10 paths, towards 1 reversed state. The one that was kept, by its r²SCAN+rVV10 top, began as the route by the layered hexagonal structure, taken by single columns. It has 18 high summits in PET-MAD, of which r²SCAN+rVV10 refined 2.", "barrier_meV_per_formula_unit": {"r²SCAN+rVV10": 85.5, "r²SCAN": 81.0, "PBEsol": 83.8, "LDA": 87.7, "HSE06": 80.9}, "r²SCAN+rVV10": {"barrier_eV_per_cell": 4.1, "barrier_over_the_lowest_uniform_one": 0.45, "columns_at_the_top": {"under a fifth of the way": 13, "on their way": 1, "over four fifths of the way": 10}}, "top": {"r²SCAN+rVV10": {"a_A": 3.149, "c_A": 5.1, "c_over_a": 1.619, "mean_u": 0.4872, "least_and_most_buckling_of_a_column_A": [-0.67, 0.7], "volume_per_cation_site_A3": 21.9, "by_element": {"Al": {"coordination": 3.9, "bond_A": 1.883, "bader_charge_e": 2.5}, "Zn": {"coordination": 3.7, "bond_A": 2.008, "bader_charge_e": 1.1}, "W": {"coordination": 3.9, "bond_A": 1.87, "bader_charge_e": 2.49}, "N": {"coordination": 3.8, "bond_A": 1.894, "bader_charge_e": -2.32}}}, "gap_eV": {"r²SCAN+rVV10": 0.99, "HSE06": 1.88}}}, "changes": {"from": "AlN, stress-free", "the barrier to uniform reversal by the layered hexagonal structure, in meV per formula unit": {"r²SCAN+rVV10": -36.7, "r²SCAN": -35.0, "PBEsol": -35.7, "LDA": -36.9, "HSE06": -35.6, "methods_agree_on_the_sign": "yes"}, "the barrier on the lowest free path found, in meV per formula unit": {"r²SCAN+rVV10": -9.5, "r²SCAN": -10.4, "PBEsol": -8.7, "LDA": -8.3, "HSE06": -11.1, "methods_agree_on_the_sign": "yes"}, "the polarisation that reverses by the layered hexagonal structure, in μC/cm²": {"r²SCAN+rVV10": -3.7, "r²SCAN": -3.7, "PBEsol": -3.5, "LDA": -3.6, "methods_agree_on_the_sign": "yes"}}, "r²SCAN+rVV10_structure_at_the_top_by_the_layered_hexagonal_structure": {"cell_A": [[9.938, 0.0, 0.0], [0.0, 11.476, 0.0], [0.0, 0.0, 8.482]], "fractional_positions": {"Al": "0.0040 0.0014 0.9705; 0.1653 0.2511 0.9684; 0.9993 0.1653 0.2188; 0.1656 0.4129 0.2243; 0.0013 0.0024 0.4706; 0.1637 0.2500 0.4725; 0.9974 0.1660 0.7224; 0.1605 0.4134 0.7166; 0.0012 0.5007 0.9719; 0.1672 0.7487 0.9697; 0.0040 0.6677 0.2198; 0.1661 0.9159 0.2218; 0.9989 0.5011 0.4691; 0.1656 0.7509 0.4715; 0.0004 0.6678 0.7217; 0.1649 0.9165 0.7194; 0.3273 0.0026 0.9705; 0.4952 0.2485 0.9821; 0.3284 0.1649 0.2232; 0.4981 0.4126 0.2261; 0.4980 0.2450 0.4590; 0.3286 0.1637 0.7183; 0.3302 0.4994 0.9830; 0.4993 0.7424 0.9736; 0.4949 0.9189 0.2414; 0.5024 0.7471 0.4667; 0.4969 0.9178 0.7002; 0.8369 0.2549 0.9735; 0.6699 0.1679 0.2348; 0.6704 0.9993 0.4706; 0.8370 0.2544 0.4675; 0.6718 0.1679 0.7068; 0.8366 0.4185 0.7216; 0.6698 0.5001 0.9933; 0.8344 0.7422 0.9751; 0.8395 0.9147 0.2352; 0.6722 0.5017 0.4483; 0.8342 0.7447 0.4665; 0.6679 0.6735 0.7231; 0.8386 0.9132 0.7065", "Zn": "0.3277 0.0008 0.4706; 0.3316 0.6678 0.2224; 0.3236 0.5087 0.4538; 0.3332 0.6749 0.7190; 0.8393 0.4171 0.2204; 0.6660 0.6718 0.2199", "W": "0.5021 0.4153 0.7149; 0.6670 0.9996 0.9709", "N": "0.9981 0.0011 0.2170; 0.1636 0.2469 0.2198; 0.9977 0.1664 0.4717; 0.1570 0.4116 0.4768; 0.9962 0.0012 0.7247; 0.1636 0.2457 0.7218; 0.9982 0.1671 0.9698; 0.1649 0.4146 0.9640; 0.0101 0.5035 0.2198; 0.1581 0.7561 0.2187; 0.9989 0.6653 0.4714; 0.1568 0.9162 0.4710; 0.0008 0.5023 0.7222; 0.1541 0.7570 0.7231; 0.9994 0.6652 0.9704; 0.1646 0.9181 0.9704; 0.3344 0.0012 0.2049; 0.5019 0.2445 0.2204; 0.3324 0.1751 0.4724; 0.5121 0.4073 0.4749; 0.3355 0.9995 0.7364; 0.5028 0.2445 0.7230; 0.3325 0.1701 0.9693; 0.5054 0.4109 0.9670; 0.3340 0.4825 0.2094; 0.5012 0.7632 0.2113; 0.3350 0.6775 0.4756; 0.5109 0.9166 0.4704; 0.3372 0.4837 0.7301; 0.5117 0.7621 0.7299; 0.3327 0.6624 0.9652; 0.5064 0.9218 0.9698; 0.6698 0.0018 0.2189; 0.8326 0.2417 0.2190; 0.6673 0.1651 0.4711; 0.8320 0.4179 0.4875; 0.6707 0.0025 0.7219; 0.8315 0.2488 0.7228; 0.6648 0.1664 0.9693; 0.8319 0.4179 0.9552; 0.6578 0.4946 0.2218; 0.8426 0.7552 0.2199; 0.6683 0.6638 0.4862; 0.8336 0.9176 0.4705; 0.6608 0.5023 0.7220; 0.8360 0.7530 0.7226; 0.6694 0.6618 0.9573; 0.8305 0.9154 0.9705"}}, "run_times": ["one route's r²SCAN+rVV10 relaxations and elastic bands in our DFT code, with starts and steps from PET-MAD (96 atoms): 656 s on 8 vCPUs (AMD EPYC 9755).", "a search for paths with PET-MAD, and its r²SCAN+rVV10 saddles in our DFT code, 2 runs (96 atoms): 2,943 to 7,012 s each on 16 vCPUs (AMD EPYC 9755).", "r²SCAN+rVV10 single points in our DFT code, with a search for lower electronic states and Bader charges (96 atoms): 766 s on 8 vCPUs (AMD EPYC 9755).", "the phases, bands and saddle relaxed again in r²SCAN, in our DFT code, with steps from PET-MAD (96 atoms): 480 s on 8 vCPUs (AMD EPYC 9755).", "r²SCAN single points in our DFT code, with a search for lower electronic states (96 atoms): 768 s on 8 vCPUs (AMD EPYC 9755).", "the phases, bands and saddle relaxed again in PBEsol, in our DFT code, with steps from PET-MAD (96 atoms): 352 s on 8 vCPUs (AMD EPYC 9755).", "PBEsol single points in our DFT code, with a search for lower electronic states (96 atoms): 197 s on 8 vCPUs (AMD EPYC 9755).", "the phases, bands and saddle relaxed again in LDA, in our DFT code, with steps from PET-MAD (96 atoms): 401 s on 8 vCPUs (AMD EPYC 9755).", "LDA single points in our DFT code, with a search for lower electronic states (96 atoms): 198 s on 8 vCPUs (AMD EPYC 9755).", "HSE06 single points in our DFT code, with a search for lower electronic states (96 atoms): 114 s on one H100.", "r²SCAN+rVV10 single points in our DFT code, with a search for lower electronic states and Berry phases (96 atoms): 472 s on 8 vCPUs (AMD EPYC 9755).", "r²SCAN single points in our DFT code, with a search for lower electronic states and Berry phases (96 atoms): 496 s on 8 vCPUs (AMD EPYC 9755).", "PBEsol single points in our DFT code, with a search for lower electronic states and Berry phases (96 atoms): 209 s on 8 vCPUs (AMD EPYC 9755).", "LDA single points in our DFT code, with a search for lower electronic states and Berry phases (96 atoms): 216 s on 8 vCPUs (AMD EPYC 9755)."]}